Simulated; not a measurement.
{"material": "Tb on ZnO(10-10)", "family": "contacts to zinc oxide and gallium oxide", "design": {"semiconductor": "ZnO", "face": "(10-10)", "contact": "Tb"}, "name": "Tb on ZnO(10-10)", "semiconductor": "ZnO", "semiconductor_face": "(10-10)", "contact": "Tb", "contact_structure": "hcp", "contact_space_group": "P6_3/mmc", "spin": "none, so any magnetic order is left out", "terminating_element": null, "segregated_element": null, "method": "Periodic cells of alternating semiconductor and contact, each with two interfaces and its own orientation of the contact, which takes the strain. The learned potential PET-MAD chose each cell's endings and arrangement. Our DFT code then relaxed all but the semiconductor's middle in r²SCAN (PAW, 480 eV). That build's own runs of the bulk crystals set its energies and levels against tables of the crystals' lattices, energies of formation and HSE06 band edges. Those tables and the comparison with measurements were made beforehand, with older builds of our DFT code. A barrier joins r²SCAN's Fermi level to the bulk's HSE06 band edges through the electrostatic potential in that middle, with spin–orbit coupling in the valence edge. It and the interface energy are means of the cell's two interfaces. The interface energy is against the bulk semiconductor and the strained contact, whose strain energy is the learned potential's, at the chemical potentials given, which are in the middle of any range that is left free, and against the pure element for any added atoms. That with no reservoir has each cell at the potentials that favour it least, of those that the two crystals allow. A relaxation has settled once its forces are under 0.12 eV/Å and the next step promises under 0.03 eV, or once they are under 0.35 eV/Å and two steps have gained under 0.03 eV.", "check_against_measurements": {"summary": "This method failed its comparison with measurements on such contacts. Against published electron barriers of 28 contacts on ZnO and β-Ga₂O₃, it was 0.57 eV off (root mean square), and 0.28 eV too low on average. The difference between two contacts was 0.75 eV off, which is worse than the 0.25 eV of predicting none, as it makes barriers vary with the metal far more than measured ones do. Compounds and interface energies are unchecked. That comparison came before the search was made to favour stoichiometric faces, and a rerun of most of its cases was still worse than predicting none. The calculated gaps of ZnO and β-Ga₂O₃ are only 2.50 and 4.19 eV, against a measured 3.35 (as quoted in Allen's thesis, University of Canterbury, 2008) and 4.88 (as quoted by Mock et al., Physical Review B 96, 245205, 2017), so hole barriers are probably too low. So these values are this method's, and aren't known to be a real contact's.", "properties": {}}, "notes": ["the 4f electrons of Tb are held in the core, as for a trivalent atom", "every interface is clean and at 0 K; the search lets the outer 3 to 4 Å of each crystal mix, which for a reactive metal can take up most or all of the contact, as that may be only 11 Å thick", "the search is short and can miss the lowest arrangement, and the barriers have no image lowering or band bending", "the k-mesh is shifted to leave out the zone's centre, so states at a band's very edge aren't sampled; a negative barrier means that the Fermi level lies in the band, and its size is rough", "VASP supplied the band edges' small steps from the k-mesh to the true extrema, and the spin–orbit shift", "the learned potential was given Y in place of Tb", "in choosing the cells, any more or less O than a stoichiometric face has was priced at whichever end of the semiconductor's range of chemical potentials favours it least"], "caution": "Some of these results are doubtful; see the notes after them.", "electron_barrier_eV": -0.04, "hole_barrier_eV": 2.54, "hse06_band_gap_eV": 2.5, "interface_energy_J_per_m2": -9.22, "interface_energy_with_no_reservoir_J_per_m2": -6.51, "values_are": "means over the cells", "cells_without_a_result": 0, "barrier_standard_error_eV": 0.27, "barrier_standard_error_is": "from the 0.27 eV by which such a contact's cells usually scatter", "chemical_potentials_against_the_elements_eV": {"Zn": -1.64, "O": -1.64, "Tb": 0.0}, "cells": [{"contact_face": "(0001)", "contact_strains_percent": [2.4, -4.6], "area_angstrom2": 33.8, "formula": "O36Tb15Zn29", "electron_barrier_eV": -0.04, "hole_barrier_eV": 2.54, "interface_energy_J_per_m2": -9.22, "k_mesh": [6, 6, 1], "largest_force_eV_per_angstrom": 0.116, "relaxation_settled": true, "thickest_mixed_layer_angstrom": 5.0, "contact_atoms": 15, "contact_atoms_over_3.6_angstrom_from_the_semiconductors": 2, "structure_from_the_learned_potential": {"lattice_angstrom": [[3.239, 5.226, 0.0], [-3.239, 5.226, 0.0], [-0.872, -3.329, 36.373]], "species": ["O", "Tb", "Tb", "O", "Tb", "O", "O", "Tb", "O", "Tb", "O", "Tb", "Zn", "Zn", "Zn", "Zn", "O", "O", "O", "O", "Zn", "Zn", "Zn", "O", "Zn", "O", "Zn", "O", "Zn", "O", "Zn", "O", "Zn", "O", "Zn", "O", "Zn", "O", "Zn", "O", "Zn", "O", "Zn", "O", "Zn", "O", "Zn", "O", "Zn", "O", "Zn", "O", "Zn", "O", "Zn", "Zn", "O", "O", "Zn", "O", "O", "Zn", "O", "Zn", "Zn", "Zn", "Tb", "O", "Tb", "O", "Tb", "Tb", "O", "O", "O", "Tb", "Tb", "Tb", "Tb", "Tb"], "cartesian_positions_angstrom": [[-1.964, 3.384, -14.951], [-0.86, 8.165, -14.769], [-1.005, 1.342, -14.845], [1.534, 4.701, -13.714], [-0.699, 4.608, -13.505], [-0.349, 6.899, -12.99], [-0.243, 2.253, -12.976], [1.562, 2.903, -11.57], [-0.008, 4.571, -11.354], [1.598, 6.195, -11.542], [-0.188, 9.768, -11.289], [-1.74, 4.44, -9.92], [-0.013, 7.08, -9.144], [-0.054, 1.892, -9.137], [0.023, 5.258, -7.505], [-0.03, 0.076, -7.468], [0.05, 8.522, -7.645], [-0.045, 3.262, -7.603], [1.604, 5.855, -6.481], [-1.614, 5.871, -6.48], [-1.61, 7.865, -6.611], [1.604, 7.85, -6.547], [1.617, 5.213, -4.621], [1.622, 3.236, -4.73], [-1.618, 5.232, -4.634], [-1.621, 3.245, -4.698], [0.0, 2.62, -3.74], [0.0, 0.64, -3.74], [0.0, 7.846, -3.74], [0.0, 5.866, -3.74], [0.0, 0.008, -1.87], [0.0, 8.479, -1.87], [0.0, 5.233, -1.87], [0.0, 3.253, -1.87], [1.619, 2.62, -0.935], [-1.619, 5.866, -0.935], [-1.619, 2.62, -0.935], [1.619, 5.866, -0.935], [-1.619, 5.233, 0.935], [-1.619, 3.253, 0.935], [1.619, 5.233, 0.935], [1.619, 3.253, 0.935], [0.0, 7.846, 1.87], [0.0, 5.866, 1.87], [0.0, 2.62, 1.87], [0.0, 0.64, 1.87], [0.0, 5.233, 3.74], [0.0, 3.253, 3.74], [0.0, 0.008, 3.74], [0.0, 8.479, 3.74], [-1.61, 2.608, 4.648], [1.619, 5.854, 4.687], [1.61, 2.638, 4.675], [-1.618, 5.881, 4.654], [-1.637, 5.236, 6.487], [1.64, 5.228, 6.548], [-1.586, 3.256, 6.521], [1.572, 3.245, 6.57], [0.013, 7.857, 7.356], [-0.012, 5.882, 7.436], [0.021, 0.662, 7.457], [-0.045, 2.681, 7.648], [0.087, 8.578, 9.206], [-0.162, 5.079, 9.22], [-2.966, 5.382, 9.368], [-1.517, 2.615, 10.201], [-1.531, 7.866, 10.359], [1.637, 4.127, 12.117], [-0.491, 4.813, 12.089], [-1.768, 6.618, 12.343], [2.598, 6.144, 12.502], [-0.388, 7.956, 13.51], [-1.423, 2.547, 14.182], [0.038, 5.617, 14.229], [-0.069, 10.1, 14.363], [-1.391, 4.465, 15.418], [1.762, 5.993, 15.694], [0.438, 9.213, 18.51], [0.503, 2.34, 18.169], [0.564, 5.84, 19.222]]}, "structure_relaxed_in_r2scan": {"lattice_angstrom": [[3.239, 5.226, 0.0], [-3.239, 5.226, 0.0], [-0.378, -3.812, 36.467]], "species": ["O", "Tb", "Tb", "O", "Tb", "O", "O", "Tb", "O", "Tb", "O", "Tb", "Zn", "Zn", "Zn", "Zn", "O", "O", "O", "O", "Zn", "Zn", "Zn", "O", "Zn", "O", "Zn", "O", "Zn", "O", "Zn", "O", "Zn", "O", "Zn", "O", "Zn", "O", "Zn", "O", "Zn", "O", "Zn", "O", "Zn", "O", "Zn", "O", "Zn", "O", "Zn", "O", "Zn", "O", "Zn", "Zn", "O", "O", "Zn", "O", "O", "Zn", "O", "Zn", "Zn", "Zn", "Tb", "O", "Tb", "O", "Tb", "Tb", "O", "O", "O", "Tb", "Tb", "Tb", "Tb", "Tb"], "cartesian_positions_angstrom": [[-2.018, 3.567, -14.99], [-0.932, 8.272, -14.749], [-1.104, 1.487, -15.01], [1.539, 4.875, -13.785], [-0.692, 4.707, -13.527], [-0.323, 6.975, -13.06], [-0.169, 2.388, -13.132], [1.619, 2.992, -11.606], [0.066, 4.658, -11.406], [1.686, 6.286, -11.655], [-0.054, 9.852, -11.444], [-1.663, 4.578, -10.004], [0.037, 7.19, -9.175], [-0.0, 1.978, -9.173], [0.043, 5.298, -7.498], [-0.063, 0.085, -7.514], [0.046, 8.531, -7.608], [-0.027, 3.3, -7.598], [1.612, 5.889, -6.46], [-1.624, 5.886, -6.512], [-1.609, 7.875, -6.623], [1.624, 7.881, -6.556], [1.619, 5.211, -4.636], [1.621, 3.232, -4.72], [-1.62, 5.246, -4.672], [-1.619, 3.26, -4.684], [0.0, 2.62, -3.74], [0.0, 0.64, -3.74], [0.0, 7.846, -3.74], [0.0, 5.866, -3.74], [0.0, 0.008, -1.87], [0.0, 8.479, -1.87], [0.0, 5.233, -1.87], [0.0, 3.253, -1.87], [1.619, 2.62, -0.935], [-1.619, 5.866, -0.935], [-1.619, 2.62, -0.935], [1.619, 5.866, -0.935], [-1.619, 5.233, 0.935], [-1.619, 3.253, 0.935], [1.619, 5.233, 0.935], [1.619, 3.253, 0.935], [0.0, 7.846, 1.87], [0.0, 5.866, 1.87], [0.0, 2.62, 1.87], [0.0, 0.64, 1.87], [0.0, 5.233, 3.74], [0.0, 3.253, 3.74], [0.0, 0.008, 3.74], [0.0, 8.479, 3.74], [-1.61, 2.611, 4.666], [1.619, 5.859, 4.677], [1.61, 2.635, 4.68], [-1.618, 5.882, 4.65], [-1.634, 5.249, 6.497], [1.629, 5.236, 6.55], [-1.591, 3.266, 6.529], [1.569, 3.254, 6.563], [0.002, 7.88, 7.39], [-0.011, 5.9, 7.438], [0.008, 0.667, 7.449], [-0.034, 2.676, 7.633], [0.088, 8.587, 9.237], [-0.13, 5.107, 9.217], [-2.937, 5.392, 9.363], [-1.463, 2.667, 10.113], [-1.566, 7.917, 10.468], [1.539, 4.153, 12.21], [-0.606, 4.839, 12.087], [-1.902, 6.647, 12.435], [2.441, 6.201, 12.616], [-0.648, 7.95, 13.799], [-1.565, 2.562, 14.216], [0.03, 5.65, 14.193], [-0.121, 10.147, 14.41], [-1.396, 4.474, 15.372], [1.732, 6.016, 15.796], [0.858, 9.136, 18.576], [1.075, 2.285, 17.941], [1.008, 5.756, 19.382]]}}], "notes_on_the_results": {"notes": ["in cell 1 one or more of the contact's atoms have at least four O neighbours, as in their oxide, which the mixed layer's thickness can miss; the barrier is that of this reacted interface", "in cell 1 the two interfaces together hold much more O than the semiconductor's formula gives, as the search could add and remove atoms; a real contact with less O to draw on could have another barrier", "at electron barriers under 0.37 eV the Fermi level is inside r²SCAN's own conduction band, whose electrons may hold the barrier up", "in its cell the two crystals have mixed, so the interface isn't abrupt: the barrier there is that of the mixed layer found, and not of the contact's own crystal and face, and the interface energy includes the heat of that reaction, as far as this thin cell and short search let it go", "the search could add or remove atoms at the chemical potentials given, as if from a reservoir, and the interface energy includes what that gained; had the two crystals been their only source, with pure elements left over, the same cells would give −6.51 J/m², or less if those elements reacted in turn", "in cell 1 the thin contact has sheared, changed its structure or lost its order, as most atoms in its middle have left its crystal's sites, and the interface energy includes what that gained", "the bulk lattices, and any relaxation that isn't's, with its printed forces, are from older builds, which hold a lanthanide's 4f shell in the core by other PAW files: pslibrary's, with an added f projector"]}, "run_times": ["structure search with the learned potential PET-MAD (80 atoms): 315 s on 16 vCPUs (Intel Xeon).", "r²SCAN relaxation in our DFT code (80 atoms): 85 s on 16 vCPUs (AMD EPYC).", "r²SCAN single point of a contact's cell in our DFT code (80 atoms): 72 s on 16 vCPUs (AMD EPYC).", "r²SCAN single point of the bulk semiconductor in our DFT code (4 atoms): 3 s on 16 vCPUs (AMD EPYC).", "r²SCAN single points of the bulk references in our DFT code, 4 runs (2 to 4 atoms): 3 to 9 s each on 8 vCPUs (AMD EPYC, Intel Xeon)."]}